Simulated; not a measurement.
{"material": "amorphous SiO₂/largely crystalline HfO₂ with an oxide layer of 75% Ta and 25% Cs", "family": "dipole layers between amorphous silica and largely crystalline hafnia", "design": {"dopant": "Ta", "codopant": "Cs", "share": 25}, "added_cations_1e14_per_cm2": {"Cs": 1.81, "Ta": 5.44}, "method": "Learned potentials made this structure. NEP89 quenched the two films, and PET-MAD relaxed them, and then, with every mass set to 25 u, melted the middle of the stack at 5000 K, held it at 3200 K for 4.5 ps, cooled it to 1400 K in 9 ps and then to 100 K, and relaxed it. r²SCAN at 500 eV (PAW, Γ point, dipole correction) then relaxed it for up to 12 steps, towards 0.12 eV/Å. Atoms tagged 0 stayed where the potentials put them, and those tagged 2 moved as one body. The undoped stacks' and crystalline oxides' values were calculated beforehand in the DFT code, with the same PAW files. A threshold shift is the vacuum step of a blank, which is the same stack with a layer of HfO₂, less this stack's.", "check_against_measurements": "This method missed its check: for six elements, differences between mean shifts were 0.32 V off, where 0.25 was allowed and predicting no change gives 0.44. That supports a large change's direction, and not its size. The other quantities are unchecked. No measured shift was compared for Cs.", "limits": "There is no silicon channel, gate metal or fixed charge, and the layer was put at the interface by hand. The potentials have no explicit long-range electrostatics. PET-MAD's energies favour large dipoles more than r²SCAN's do, so it probably exaggerates differences between layers. The slab's free faces can set its gap. The melt's height is fixed by an assumed volume for each oxide, which the added thickness mostly repeats.", "note": "This is one small glass. Its step scatters from glass to glass by 0.6 to 1.2 V, depending on the layer, so only the mean of many is a prediction. A state's shares are as the DFT code divides it among the atoms, and another division would give other shares.", "zero_of_the_shifts": "The blank only adds HfO₂ to HfO₂, which should shift nothing, yet its vacuum step lies 0.26 ± 0.05 V from that of the stack with no layer, for an unknown cause. So the zero of these shifts is unsure by about that much, and those from the blank were mostly more negative than the measured ones.", "threshold_shift_of_all_cells_V": {"mean": -0.837, "standard_error": 0.093, "cells": 128, "mean_from_the_stack_with_no_layer": -0.572}, "r2SCAN": {"vacuum_step_hafnia_less_silica_eV": -1.343, "slab_gap_eV": 2.846, "highest_filled_state_shares": {"O": 0.94, "Si": 0.05, "Hf": 0.0, "Ta": 0.0, "Cs": 0.01}, "lowest_empty_state_shares": {"O": 0.34, "Si": 0.01, "Hf": 0.02, "Ta": 0.62, "Cs": 0.0}, "threshold_shift_V": 0.172, "largest_force_left_eV_per_angstrom": 0.081, "dopants": {"Cs": {"effective_coordination_number": 7.25, "oxygen_bond_angstrom": 3.146, "share_of_its_oxygens_on_Si": 0.56, "share_of_its_oxygens_on_Hf": 0.28}, "Ta": {"effective_coordination_number": 4.47, "oxygen_bond_angstrom": 1.9, "share_of_its_oxygens_on_Si": 0.22, "share_of_its_oxygens_on_Hf": 0.48}}, "Si_O_Si_bridges": 45, "oxygens_on_one_Si": 6, "O_O_bonds": 0}, "structure_from_the_learned_potentials": {"cell_angstrom": [10.5, 10.5, 30.0], "elements": "O O O O O Si Si O O O O O O O Si O O Si O O O Si Si Si Si O O Si O O O Si O Si O O O O O O O Si O O O Si O Si O O Si Si O O Si O Si O O Si Si O O O Si O Si O O Si O Si Hf Hf Hf Hf Hf O O O O Hf O O Hf O Hf Hf Hf O O O O Hf O Hf O O O O O O O O O O O O O O O Hf Hf O Hf O Hf O O O Hf O Hf O O O O Hf O Hf O Hf Hf Hf O O O O O O O O O Hf Ta O O Ta O O Ta O O Cs Ta O O O O Ta Ta Cs O O O O O O", "tags": "111011110011111000011110100010110000011011011000010000010010110001100001212121212122212122111222111222212211211212212212111122111111212212212211111111111111111111111111", "positions_angstrom": [[3.946, 8.992, 12.47], [2.739, 7.596, 10.635], [1.824, 4.733, 10.246], [6.349, 4.383, 5.821], [6.794, 8.881, 9.366], [3.902, 7.495, 11.811], [0.767, 5.039, 11.508], [5.326, 7.015, 11.309], [3.03, 7.819, 6.173], [0.044, 4.913, 8.551], [10.457, 0.262, 10.124], [7.954, 2.746, 12.285], [9.784, 8.694, 12.561], [7.9, 7.207, 11.52], [3.019, 10.19, 11.981], [4.617, 9.996, 6.342], [5.6, 1.878, 5.827], [1.66, 4.864, 8.608], [2.139, 3.711, 7.575], [1.541, 5.134, 12.889], [10.415, 6.38, 11.267], [7.55, 3.422, 10.846], [2.5, 8.788, 9.477], [7.954, 4.515, 6.085], [6.712, 6.38, 10.775], [3.749, 8.804, 8.522], [10.024, 2.492, 7.507], [2.183, 3.877, 5.954], [6.365, 2.574, 10.179], [4.959, 3.397, 7.9], [1.466, 10.287, 12.528], [9.476, 2.846, 12.843], [3.728, 3.622, 5.524], [8.817, 10.15, 6.221], [9.662, 0.844, 5.49], [1.021, 2.878, 5.359], [1.15, 9.013, 8.52], [6.979, 4.857, 11.261], [6.586, 6.256, 9.189], [2.187, 6.271, 8.012], [10.233, 3.831, 11.836], [3.256, 2.341, 11.408], [5.723, 0.973, 8.3], [9.571, 8.385, 9.922], [2.695, 10.13, 10.388], [6.803, 7.678, 8.372], [1.872, 5.429, 5.546], [10.202, 9.527, 9.004], [5.679, 7.827, 7.203], [3.819, 1.053, 12.274], [5.149, 3.364, 6.273], [10.038, 2.383, 5.879], [9.385, 9.998, 7.722], [8.171, 4.303, 7.7], [5.798, 0.552, 6.718], [3.87, 2.296, 9.927], [9.48, 3.697, 8.449], [8.848, 3.365, 5.339], [10.01, 1.269, 12.59], [4.233, 8.568, 7.008], [9.437, 7.664, 11.353], [8.838, 3.244, 9.858], [7.244, 10.468, 6.338], [8.555, 5.945, 5.568], [9.135, 7.288, 6.288], [1.652, 2.056, 11.229], [5.235, 2.313, 9.057], [8.223, 7.359, 7.647], [0.26, 7.228, 6.466], [1.817, 6.752, 6.501], [8.934, 8.699, 5.486], [0.645, 0.813, 11.468], [0.966, 1.294, 24.225], [0.107, 4.745, 20.519], [3.561, 3.045, 23.14], [10.404, 8.281, 20.607], [8.809, 6.544, 23.117], [6.406, 3.017, 20.726], [2.444, 4.793, 22.844], [9.1, 6.483, 20.976], [7.689, 4.795, 22.832], [7.922, 3.029, 19.238], [4.932, 3.049, 24.613], [7.374, 10.039, 24.65], [6.226, 1.293, 24.236], [1.124, 9.935, 20.847], [3.562, 6.546, 23.137], [2.536, 10.038, 19.42], [8.807, 10.044, 23.116], [2.118, 3.042, 24.661], [1.129, 2.949, 20.598], [4.251, 5.332, 18.796], [6.405, 6.549, 20.712], [6.226, 4.794, 24.233], [10.176, 3.044, 24.592], [0.97, 4.792, 24.227], [3.86, 3.102, 20.685], [6.611, 1.331, 18.88], [6.751, 4.722, 18.922], [4.971, 1.301, 22.655], [4.971, 8.295, 22.653], [7.375, 6.545, 24.648], [2.116, 6.545, 24.654], [9.254, 4.735, 19.075], [7.69, 8.294, 22.829], [10.218, 1.298, 22.635], [9.114, 3.032, 20.983], [9.135, 1.275, 19.125], [10.219, 8.298, 22.637], [3.711, 3.295, 17.354], [4.701, 4.34, 14.889], [6.228, 8.292, 24.232], [2.629, 6.503, 19.227], [7.374, 3.046, 24.65], [0.97, 8.296, 24.224], [3.803, 8.397, 18.996], [3.559, 10.048, 23.136], [4.93, 10.048, 24.608], [6.317, 9.969, 20.598], [2.115, 10.045, 24.657], [2.386, 2.797, 18.854], [1.103, 6.654, 20.62], [5.198, 1.345, 20.44], [9.057, 10.087, 21.006], [10.177, 6.546, 24.591], [4.93, 6.546, 24.613], [3.805, 6.584, 20.968], [5.257, 8.235, 20.565], [1.657, 4.779, 19.024], [7.933, 6.367, 19.225], [3.781, 1.095, 18.986], [5.288, 4.754, 20.455], [8.807, 3.045, 23.117], [10.495, 1.261, 20.564], [2.443, 1.297, 22.842], [10.218, 4.793, 22.639], [8.908, 8.318, 19.278], [2.445, 8.298, 22.844], [4.969, 4.799, 22.654], [1.296, 1.045, 18.902], [10.174, 10.05, 24.59], [7.69, 1.294, 22.838], [10.313, 8.581, 15.468], [7.862, 10.207, 19.244], [9.858, 9.873, 14.146], [2.409, 5.053, 15.412], [8.159, 10.158, 14.318], [3.252, 4.885, 13.728], [5.528, 6.187, 16.491], [3.808, 10.019, 21.024], [4.93, 7.775, 17.313], [3.685, 6.594, 13.129], [4.915, 9.128, 16.205], [5.855, 1.406, 15.809], [10.025, 2.483, 16.14], [8.577, 9.777, 17.317], [0.928, 8.474, 18.556], [8.487, 2.739, 17.096], [10.45, 0.798, 15.397], [3.964, 4.982, 16.61], [9.796, 8.394, 17.318], [6.789, 10.269, 11.649], [3.631, 3.582, 12.338], [9.675, 3.258, 14.381], [3.136, 6.79, 17.174], [6.364, 8.052, 18.638], [0.935, 2.962, 17.164], [8.895, 6.816, 17.32]]}, "structure_after_r2SCAN": {"cell_angstrom": [10.5, 10.5, 30.0], "elements": "O O O O O Si Si O O O O O O O Si O O Si O O O Si Si Si Si O O Si O O O Si O Si O O O O O O O Si O O O Si O Si O O Si Si O O Si O Si O O Si Si O O O Si O Si O O Si O Si Hf Hf Hf Hf Hf O O O O Hf O O Hf O Hf Hf Hf O O O O Hf O Hf O O O O O O O O O O O O O O O Hf Hf O Hf O Hf O O O Hf O Hf O O O O Hf O Hf O Hf Hf Hf O O O O O O O O O Hf Ta O O Ta O O Ta O O Cs Ta O O O O Ta Ta Cs O O O O O O", "tags": "111011110011111000011110100010110000011011011000010000010010110001100001212121212122212122111222111222212211211212212212111122111111212212212211111111111111111111111111", "positions_angstrom": [[3.9, 8.932, 12.494], [2.756, 7.55, 10.603], [1.833, 4.688, 10.23], [6.349, 4.383, 5.821], [6.808, 8.875, 9.362], [3.897, 7.45, 11.798], [0.762, 4.972, 11.484], [5.349, 7.035, 11.319], [3.03, 7.819, 6.173], [0.044, 4.913, 8.551], [10.436, 0.24, 10.124], [7.915, 2.72, 12.259], [9.85, 8.662, 12.459], [7.93, 7.179, 11.482], [2.989, 10.136, 11.997], [4.617, 9.996, 6.342], [5.6, 1.878, 5.827], [1.66, 4.864, 8.608], [2.139, 3.711, 7.575], [1.531, 4.981, 12.869], [10.455, 6.339, 11.251], [7.511, 3.41, 10.827], [2.493, 8.757, 9.467], [7.954, 4.515, 6.085], [6.716, 6.378, 10.764], [3.749, 8.804, 8.522], [10.024, 2.492, 7.507], [2.183, 3.877, 5.954], [6.283, 2.594, 10.199], [4.959, 3.397, 7.9], [1.446, 10.274, 12.552], [9.447, 2.806, 12.786], [3.728, 3.622, 5.524], [8.817, 10.15, 6.221], [9.662, 0.844, 5.49], [1.021, 2.878, 5.359], [1.15, 9.013, 8.52], [6.979, 4.855, 11.25], [6.565, 6.258, 9.179], [2.187, 6.271, 8.012], [10.19, 3.788, 11.764], [3.244, 2.262, 11.339], [5.723, 0.973, 8.3], [9.593, 8.332, 9.863], [2.654, 10.076, 10.41], [6.803, 7.678, 8.372], [1.872, 5.429, 5.546], [10.202, 9.527, 9.004], [5.679, 7.827, 7.203], [3.809, 1.0, 12.241], [5.149, 3.364, 6.273], [10.038, 2.383, 5.879], [9.385, 9.998, 7.722], [8.171, 4.303, 7.7], [5.798, 0.552, 6.718], [3.808, 2.182, 9.842], [9.48, 3.697, 8.449], [8.848, 3.365, 5.339], [9.966, 1.231, 12.546], [4.233, 8.568, 7.008], [9.466, 7.614, 11.29], [8.786, 3.206, 9.824], [7.244, 10.468, 6.338], [8.555, 5.945, 5.568], [9.135, 7.288, 6.288], [1.632, 2.019, 11.229], [5.204, 2.298, 9.044], [8.223, 7.359, 7.647], [0.26, 7.228, 6.466], [1.817, 6.752, 6.501], [8.934, 8.699, 5.486], [0.626, 0.777, 11.471], [0.953, 1.014, 24.021], [0.094, 4.478, 20.325], [3.548, 2.765, 22.936], [10.379, 8.012, 20.408], [8.796, 6.264, 22.913], [6.379, 2.746, 20.539], [2.431, 4.513, 22.641], [9.086, 6.202, 20.768], [7.676, 4.515, 22.628], [7.891, 2.749, 19.054], [4.919, 2.769, 24.41], [7.361, 9.759, 24.446], [6.213, 1.013, 24.032], [1.101, 9.664, 20.649], [3.549, 6.266, 22.934], [2.508, 9.778, 19.229], [8.794, 9.764, 22.912], [2.105, 2.762, 24.458], [1.102, 2.671, 20.404], [4.249, 5.116, 18.607], [6.394, 6.291, 20.494], [6.213, 4.514, 24.03], [10.163, 2.764, 24.388], [0.957, 4.512, 24.023], [3.838, 2.849, 20.487], [6.576, 1.053, 18.691], [6.725, 4.445, 18.73], [4.958, 1.021, 22.451], [4.958, 8.015, 22.45], [7.362, 6.264, 24.444], [2.104, 6.265, 24.45], [9.243, 4.462, 18.876], [7.677, 8.014, 22.626], [10.205, 1.018, 22.432], [9.096, 2.752, 20.78], [9.105, 0.993, 18.91], [10.206, 8.018, 22.433], [3.728, 3.051, 17.204], [4.724, 4.161, 14.747], [6.215, 8.012, 24.028], [2.6, 6.259, 19.059], [7.361, 2.766, 24.446], [0.957, 8.015, 24.021], [3.781, 8.147, 18.816], [3.546, 9.768, 22.933], [4.917, 9.768, 24.405], [6.296, 9.707, 20.423], [2.102, 9.765, 24.454], [2.375, 2.532, 18.689], [1.087, 6.395, 20.445], [5.18, 1.072, 20.247], [9.035, 9.804, 20.793], [10.164, 6.266, 24.388], [4.917, 6.266, 24.41], [3.792, 6.318, 20.775], [5.242, 7.976, 20.372], [1.67, 4.524, 18.881], [7.92, 6.08, 19.011], [3.76, 0.827, 18.8], [5.277, 4.493, 20.266], [8.794, 2.765, 22.913], [10.464, 0.987, 20.355], [2.43, 1.017, 22.638], [10.206, 4.513, 22.435], [8.88, 8.031, 19.08], [2.432, 8.018, 22.64], [4.956, 4.519, 22.45], [1.273, 0.78, 18.704], [10.161, 9.77, 24.387], [7.677, 1.014, 22.635], [10.305, 8.391, 15.318], [7.822, 9.922, 19.04], [9.835, 9.749, 14.081], [2.426, 4.801, 15.311], [8.128, 9.998, 14.226], [3.281, 4.762, 13.619], [5.525, 6.0, 16.33], [3.784, 9.752, 20.824], [4.892, 7.582, 17.129], [3.655, 6.506, 13.077], [4.848, 8.946, 16.029], [5.81, 1.189, 15.639], [9.993, 2.344, 16.039], [8.531, 9.487, 17.126], [0.897, 8.187, 18.363], [8.414, 2.531, 16.94], [10.435, 0.673, 15.302], [3.983, 4.755, 16.49], [9.751, 8.101, 17.139], [6.744, 10.257, 11.599], [3.681, 3.539, 12.184], [9.682, 3.194, 14.323], [3.118, 6.557, 17.001], [6.333, 7.858, 18.449], [0.909, 2.786, 17.065], [8.837, 6.527, 17.11]]}, "run_times": ["melt and quench of 2 cells with the learned potential PET-MAD, 64 runs (168 atoms): 2,110 to 6,771 s each on 4 vCPUs (AMD EPYC, Intel Xeon).", "r²SCAN relaxation, 128 runs (168 atoms): 144 to 1,174 s each on 16 vCPUs (AMD EPYC, Intel Xeon).", "HSE06 single point, 4 runs (168 atoms): 467 to 1,101 s each on 16 vCPUs (AMD EPYC)."]}